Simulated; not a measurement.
{"formula": "Hf4C2Bi", "space_group": "R-3m", "property": "electric field gradients and quadrupole couplings", "method": {"name": "r²SCAN", "program": "dft", "known_error": "In our tests on 74 crystals, 83 quadrupole couplings of various elements lay typically 10% from the measured ones, and within 25% four times in five, though small ones can be far off."}, "notes": ["The gradients are for atoms at rest. Vzz is the tensor's principal value of largest size. A coupling is the size of eQVzz/h, for the isotope's tabulated quadrupole moment Q (Stone, IAEA, INDC(NDS)-0833, 2021, and for Bi arXiv:2503.19488). A site's number counts its element's sites in the structure's order. The gradients are calculated with harder PAW data than usual, which can change the gradients at elements other than Bi by about a tenth.", "Spin–orbit coupling is left out, which can move the gradients at and beside Hf and Bi. In our tests it moved some heavy elements' by next to nothing, and Bi's in Bi₂Se₃ by over half."], "caution": "Some of these results are doubtful; see the notes after them.", "structure": {"cell": {"a": 3.37, "c": 37.287}, "sites": [["Hf", "6c", 0, 0, 0.1309], ["Hf", "6c", 0, 0, 0.2674], ["C", "6c", 0, 0, 0.4292], ["Bi", "3a", 0, 0, 0]], "relaxed_in": "r²SCAN", "starting_structure": "a calculated one from the Alexandria database"}, "values": {"sites": {"Hf1": {"Vzz_1e21_V_per_m2": -2.45, "asymmetry": 0.0, "isotope": "177Hf", "quadrupole_coupling_size_MHz": 200, "highest_NQR_line_MHz": 42.8}, "Hf2": {"Vzz_1e21_V_per_m2": 11.6, "asymmetry": 0.0, "isotope": "177Hf", "quadrupole_coupling_size_MHz": 947, "highest_NQR_line_MHz": 203}, "C": {"Vzz_1e21_V_per_m2": 0.13, "asymmetry": 0.0}, "Bi": {"Vzz_1e21_V_per_m2": -47.8, "asymmetry": 0.0, "Vzz_axis": "along c", "isotope": "209Bi", "quadrupole_coupling_size_MHz": 488, "highest_NQR_line_MHz": 81.3}}}, "ground_state": {"method": "r²SCAN", "program": "dft", "energy_above_hull_meV_per_atom": 62, "magnetic_order": "none"}, "notes_on_the_results": {"notes": ["By Löwdin's projections, Bi's p orbital along the axis of Vzz holds 1.33 electrons, and the two across it 1.09 each on average. These counts move charge from anions to cations, so they compare only between sites with like neighbours, and to about 0.03 electron. In our tests such counts followed large changes of a gradient, but not always those of about 10%.", "At Hf1, Hf2 and C, a coarser mesh of k-points may change the gradient by up to a quarter, or by 0.04 × 10²¹ V/m² where it is small."]}, "run_times": {"this_property": ["r²SCAN single point with electric field gradients (7 atoms, 3,456 k-points, 800 eV cutoff): 40 s on 16 vCPUs (AMD EPYC).", "r²SCAN single point with electric field gradients (7 atoms, 1,600 k-points, 800 eV cutoff): 67 s on 4 vCPUs (AMD EPYC).", "r²SCAN single point (7 atoms, 1,024 k-points): 28 s on 4 vCPUs (AMD EPYC).", "Together these used 17 vCPU-minutes."]}}